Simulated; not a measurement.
{"formula": "H2O", "space_group": "Cmc2_1", "property": "band gap under pressure", "method": {"name": "r²SCAN+rVV10, from cells of slightly less and more volume with the shape and atoms relaxed, at 0 K", "program": "dft", "known_error": "In our tests of r²SCAN on nine mostly stiff crystals without moments, the gap's dE/d ln V was on average 1.0 eV from the measured one and its dE/dP 7 meV per GPa, though a soft crystal's error per GPa can be many times that."}, "notes": ["Its molecules, chains or layers are only weakly bound to one another, so the modulus, and any slope per GPa, is rough.", "The remaining notes are on the crystal's structure and ground state.", "In a crystal of molecules, the gap in r²SCAN+rVV10 was typically 35 to 45% narrower than by G₀W₀ in our tests."], "caution": "Some of these results are doubtful; see the notes after them.", "structure": {"cell": {"a": 4.372, "b": 7.642, "c": 7.105}, "sites": [["H", "4a", 0, 0.037, 0], ["H", "4a", 0, 0.1617, 0.179], ["H", "8b", 0.1812, 0.2354, 0.4629], ["O", "4a", 0, 0.1612, 0.0397], ["O", "4a", 0, 0.1706, 0.4169]], "relaxed_in": "r²SCAN+rVV10", "starting_structure": "a measured one, of the deuterated compound, from the Crystallography Open Database"}, "values": {"gap_slope_with_pressure_meV_per_GPa": 11.9, "gap_slope_with_log_volume_eV": -0.18, "least_direct_gap_slope_with_log_volume_eV": -0.95, "hydrostatic_bulk_modulus_GPa": 15.1}, "measured": ["Measured on H2O (hexagonal ice, P63/mmc): bulk modulus 8.73 GPa (270 K, adiabatic, isotropic average).", "Measured on H2O (hexagonal ice, P63/mmc): bulk modulus 8.72 GPa (257 K, adiabatic, isotropic average)."], "ground_state": {"method": "r²SCAN+rVV10", "program": "dft", "energy_above_hull_meV_per_atom": 0, "band_gap_eV": 6.05, "magnetic_order": "none"}, "notes_on_the_results": {"notes": ["With 2% less and more volume (steps of 0.02 in ln V), and the shape and atoms relaxed, the pressure changes by +0.32 and −0.29 GPa, which is a bulk modulus of 15.1 GPa. Each 1% of volume changes a by 0.31%, b by 0.31% and c by 0.38%.", "The r²SCAN+rVV10 gap changes by +3 meV when squeezed and by −4 meV when stretched, so dE/d ln V is −0.18 eV and dE/dP is 11.9 meV per GPa.", "The least direct gap changes by +19 meV when squeezed and by −19 meV when stretched, so its dE/d ln V is −0.95 eV and its dE/dP is 62.8 meV per GPa.", "A slope of under 1 eV in the volume is within the method's error, so even its sign is unsure.", "The remaining notes are on the crystal's structure and ground state.", "Its volume ends 8% smaller than in the measured structure from which it began. The calculation leaves out thermal and zero-point expansion."]}, "run_times": {"this_property": ["r²SCAN+rVV10 relaxation in a fixed cell, 8 runs (12 atoms, 400 k-points): from 5 s (1 step) to 12 s (4 steps) on 16 vCPUs (AMD EPYC), summing to 62 s.", "r²SCAN+rVV10 single point with band energies, 3 runs (12 atoms, 108 k-points, bands at 57 k-points): 7 to 8 s each on 4 vCPUs (AMD EPYC), summing to 22 s.", "Together these used 18 vCPU-minutes."]}}